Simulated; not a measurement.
{"material": "Tl(0001) on C(0001) (graphite structure)", "family": "metal films on covalent crystals", "design": {"metal": "Tl(0001)", "substrate": "graphite(0001)"}, "interface": "Tl(0001) on C(0001) (graphite structure)", "metal_structure": "hcp", "model": "A clean film on a clean face, at 0 K. It is strained to a common cell with at least six of its atoms to a layer, and never to a smaller one or a multiple of that, even where the two lattices match, so it usually meets the face at many different sites. The work of adhesion is the work to part them, or twice the metal's surface energy if that is less. The contact angle follows from it by the Young–Dupré equation.", "method": "r²SCAN+rVV10 with PAW at 450 eV, in the DFT code. The learned potential PET-MAD searched for the face's reconstruction and the film's placing, and DFT relaxed the lowest that it found, with the ceramic's lower half held and the film's outer layers rigid. There is no dipole correction. The ceramic's surface energy is for a slab 50 Å thick, with four times the layers of the one under the film and all its atoms free, by r²SCAN+rVV10, with its own PAW datasets and a smooth cutoff centred on 450 eV, with a dipole correction and 0.05 eV of smearing. A slab half as thick gives the same within 1%. Each material's crystal, the ceramic's surface energy, the metal's and an insulator's band edges were calculated once beforehand, and aren't among this design's timed runs. The crystals and edges are from the DFT code, and a surface energy whose method isn't given above is from the DFT code.", "check_against_measurements": {"summary": "This method failed its check. The work of adhesion was compared with published wetting, mostly read at second hand. Nearly all is of liquid drops, whose works were divided by 0.78, the median ratio of the liquids' measured tensions to the calculated surface energies. On 27 pairs, changes were 0.65 J/m² off, where 0.45 was allowed and predicting none gives 0.61, and the values were 0.7 J/m² too high on average, perhaps because the measured faces were oxidised. Changes of metal on one crystal were 0.44 off, against 0.70, and changes of crystal 0.92, against 0.36. The angle was not scored, and the height and the barrier are unchecked. Only six of the listed crystals were compared, and no film of Sb, Bi or a compound.", "properties": {}}, "known_limit": "The work to part is the strained film's, while the metal's surface energy is the unstrained one. The contact angle, the cap on the work of adhesion and any interface energy therefore mix the two, and may be biased where the strain changes the film's area by over 5%, as it does in this cell. The size of that bias wasn't calculated.", "caution": "Some of these results are doubtful; see the notes after them.", "work_of_adhesion_J_per_m2": 0.46, "work_to_part_J_per_m2": 0.46, "work_to_part_before_sides_relax_J_per_m2": 0.46, "work_to_part_by_PET_MAD_J_per_m2": 0.07, "given_back_as_sides_relax_J_per_m2": {"film": 0.0, "ceramic": 0.0}, "contact_angle_degrees": 91, "metal_surface_energy_J_per_m2": 0.47, "ceramic_surface_energy_mean_of_both_faces_J_per_m2": 0.22, "first_layer_above_highest_ceramic_atom_angstrom": 3.43, "first_layer_to_nearest_ceramic_atom": {"Tl–C": {"least_angstrom": 3.47, "mean_angstrom": 3.5, "film_atoms": 7, "film_atoms_near_the_least": 7, "near_means_within_angstrom": 0.35}}, "in_the_top_angstrom_of_a_cell_of_the_bare_face": "2 C", "area_angstrom2": 67.9, "film_principal_strains": [-0.0411, -0.0411], "angle_as_laid_between_film_shortest_in_plane_bond_and_face_shortest_repeat_degrees": 5.2, "k_mesh": [3, 3, 1], "structure_relaxed_by_PET_MAD": {"cell_angstrom": [[-8.593, 2.126, 0.0], [2.455, -8.505, 0.0], [0.0, 0.0, 33.791]], "elements": ["C", "C", "C", "C", "C", "C", "C", "C", "C", "C", "C", "C", "C", "C", "C", "C", "C", "C", "C", "C", "C", "C", "C", "C", "C", "C", "C", "C", "C", "C", "C", "C", "C", "C", "C", "C", "C", "C", "C", "C", "C", "C", "C", "C", "C", "C", "C", "C", "C", "C", "C", "C", "C", "C", "C", "C", "C", "C", "C", "C", "C", "C", "C", "C", "C", "C", "C", "C", "C", "C", "C", "C", "C", "C", "C", "C", "C", "C", "C", "C", "C", "C", "C", "C", "C", "C", "C", "C", "C", "C", "C", "C", "C", "C", "C", "C", "C", "C", "C", "C", "C", "C", "C", "C", "Tl", "Tl", "Tl", "Tl", "Tl", "Tl", "Tl", "Tl", "Tl", "Tl", "Tl", "Tl", "Tl", "Tl", "Tl", "Tl", "Tl", "Tl", "Tl", "Tl", "Tl", "Tl", "Tl", "Tl", "Tl", "Tl", "Tl", "Tl"], "positions_angstrom": [[-3.719, -6.396, 5.5], [-4.947, -4.269, 5.5], [-6.174, -2.143, 5.5], [-7.402, -0.017, 5.5], [-1.264, -6.396, 5.5], [-2.492, -4.269, 5.5], [-3.719, -2.143, 5.5], [-4.947, -0.017, 5.5], [1.191, -6.396, 5.5], [-0.037, -4.269, 5.5], [-1.264, -2.143, 5.5], [-2.492, -0.017, 5.5], [-0.037, -0.017, 5.5], [-2.492, -5.687, 5.5], [-3.719, -3.561, 5.5], [-4.947, -1.434, 5.5], [-6.174, 0.692, 5.5], [-0.037, -5.687, 5.5], [-1.264, -3.561, 5.5], [-2.492, -1.434, 5.5], [-3.719, 0.692, 5.5], [-6.174, -3.561, 5.5], [-7.402, -1.434, 5.5], [-0.037, -1.434, 5.5], [1.191, -7.813, 5.5], [-4.947, -5.687, 5.5], [-3.683, -6.378, 9.065], [-4.91, -4.252, 9.065], [-6.138, -2.126, 9.065], [-7.365, 0.0, 9.065], [-1.228, -6.378, 9.065], [-2.455, -4.252, 9.065], [-3.683, -2.126, 9.065], [-4.91, 0.0, 9.065], [1.228, -6.378, 9.065], [0.0, -4.252, 9.065], [-1.228, -2.126, 9.065], [-2.455, 0.0, 9.065], [0.0, 0.0, 9.065], [-3.683, -4.961, 9.065], [-4.91, -2.835, 9.065], [-6.138, -0.709, 9.065], [-7.365, 1.418, 9.065], [-1.228, -4.961, 9.065], [-2.455, -2.835, 9.065], [-3.683, -0.709, 9.065], [-2.455, -7.087, 9.065], [1.228, -4.961, 9.065], [0.0, -2.835, 9.065], [-1.228, -0.709, 9.065], [-0.0, -7.087, 9.065], [-6.138, -4.961, 9.065], [-3.691, -6.38, 12.817], [-4.919, -4.254, 12.817], [-6.146, -2.128, 12.818], [-7.374, -0.002, 12.815], [-1.236, -6.38, 12.817], [-2.464, -4.254, 12.817], [-3.691, -2.128, 12.816], [-4.918, -0.002, 12.817], [1.219, -6.38, 12.816], [-0.008, -4.254, 12.817], [-1.236, -2.128, 12.815], [-2.464, -0.002, 12.814], [-0.008, -0.002, 12.815], [-2.464, -5.672, 12.818], [-3.691, -3.545, 12.817], [-4.919, -1.419, 12.816], [-6.146, 0.707, 12.816], [-0.008, -5.672, 12.817], [-1.236, -3.546, 12.816], [-2.464, -1.419, 12.815], [-3.691, 0.707, 12.817], [-6.146, -3.546, 12.816], [-7.374, -1.419, 12.816], [-0.008, -1.42, 12.815], [1.219, -7.798, 12.815], [-4.919, -5.672, 12.816], [-3.678, -6.366, 16.329], [-4.906, -4.24, 16.33], [-6.134, -2.114, 16.329], [-7.361, 0.012, 16.331], [-1.223, -6.366, 16.329], [-2.45, -4.24, 16.332], [-3.678, -2.115, 16.346], [-4.907, 0.011, 16.338], [1.231, -6.366, 16.33], [0.005, -4.24, 16.325], [-1.222, -2.113, 16.346], [-2.451, 0.013, 16.35], [-6.134, -6.365, 16.339], [-3.678, -4.949, 16.326], [-4.905, -2.823, 16.337], [-6.134, -0.696, 16.333], [-7.36, 1.431, 16.33], [-1.223, -4.949, 16.326], [-2.45, -2.823, 16.344], [-3.679, -0.697, 16.349], [-2.451, -7.075, 16.328], [1.232, -4.949, 16.331], [0.005, -2.822, 16.336], [-1.223, -0.695, 16.349], [0.003, -7.075, 16.338], [-6.133, -4.948, 16.333], [-11.019, 0.626, 19.631], [-9.092, -2.104, 19.671], [-10.505, -5.152, 19.624], [-5.752, -1.81, 19.675], [-12.425, -2.41, 19.673], [-5.24, -7.574, 19.654], [-7.177, -4.844, 19.655], [-6.848, -6.824, 22.649], [-7.374, -1.053, 22.658], [-8.782, -4.092, 22.648], [-12.631, 1.378, 22.643], [-10.708, -1.352, 22.653], [-12.107, -4.397, 22.649], [-5.448, -3.788, 22.658], [-10.743, 0.498, 25.533], [-8.814, -2.235, 25.533], [-10.217, -5.273, 25.533], [-5.482, -1.932, 25.533], [-12.146, -2.539, 25.533], [-4.956, -7.702, 25.533], [-6.885, -4.969, 25.533], [-6.71, -6.893, 28.291], [-7.236, -1.122, 28.291], [-8.639, -4.159, 28.291], [-12.497, 1.308, 28.291], [-10.568, -1.425, 28.291], [-11.971, -4.463, 28.291], [-5.307, -3.855, 28.291]]}, "structure_relaxed_by_DFT": {"cell_angstrom": [[-8.593, 2.126, 0.0], [2.455, -8.505, 0.0], [0.0, 0.0, 33.791]], "elements": ["C", "C", "C", "C", "C", "C", "C", "C", "C", "C", "C", "C", "C", "C", "C", "C", "C", "C", "C", "C", "C", "C", "C", "C", "C", "C", "C", "C", "C", "C", "C", "C", "C", "C", "C", "C", "C", "C", "C", "C", "C", "C", "C", "C", "C", "C", "C", "C", "C", "C", "C", "C", "C", "C", "C", "C", "C", "C", "C", "C", "C", "C", "C", "C", "C", "C", "C", "C", "C", "C", "C", "C", "C", "C", "C", "C", "C", "C", "C", "C", "C", "C", "C", "C", "C", "C", "C", "C", "C", "C", "C", "C", "C", "C", "C", "C", "C", "C", "C", "C", "C", "C", "C", "C", "Tl", "Tl", "Tl", "Tl", "Tl", "Tl", "Tl", "Tl", "Tl", "Tl", "Tl", "Tl", "Tl", "Tl", "Tl", "Tl", "Tl", "Tl", "Tl", "Tl", "Tl", "Tl", "Tl", "Tl", "Tl", "Tl", "Tl", "Tl"], "positions_angstrom": [[-3.719, -6.396, 5.5], [-4.947, -4.269, 5.5], [-6.174, -2.143, 5.5], [-7.402, -0.017, 5.5], [-1.264, -6.396, 5.5], [-2.492, -4.269, 5.5], [-3.719, -2.143, 5.5], [-4.947, -0.017, 5.5], [1.191, -6.396, 5.5], [-0.037, -4.269, 5.5], [-1.264, -2.143, 5.5], [-2.492, -0.017, 5.5], [-0.037, -0.017, 5.5], [-2.492, -5.687, 5.5], [-3.719, -3.561, 5.5], [-4.947, -1.434, 5.5], [-6.174, 0.692, 5.5], [-0.037, -5.687, 5.5], [-1.264, -3.561, 5.5], [-2.492, -1.434, 5.5], [-3.719, 0.692, 5.5], [-6.174, -3.561, 5.5], [-7.402, -1.434, 5.5], [-0.037, -1.434, 5.5], [1.191, -7.813, 5.5], [-4.947, -5.687, 5.5], [-3.683, -6.378, 9.065], [-4.91, -4.252, 9.065], [-6.138, -2.126, 9.065], [-7.365, 0.0, 9.065], [-1.228, -6.378, 9.065], [-2.455, -4.252, 9.065], [-3.683, -2.126, 9.065], [-4.91, 0.0, 9.065], [1.228, -6.378, 9.065], [0.0, -4.252, 9.065], [-1.228, -2.126, 9.065], [-2.455, 0.0, 9.065], [0.0, 0.0, 9.065], [-3.683, -4.961, 9.065], [-4.91, -2.835, 9.065], [-6.138, -0.709, 9.065], [-7.365, 1.418, 9.065], [-1.228, -4.961, 9.065], [-2.455, -2.835, 9.065], [-3.683, -0.709, 9.065], [-2.455, -7.087, 9.065], [1.228, -4.961, 9.065], [0.0, -2.835, 9.065], [-1.228, -0.709, 9.065], [0.0, -7.087, 9.065], [-6.138, -4.961, 9.065], [-3.687, -6.377, 12.468], [-4.915, -4.251, 12.468], [-6.142, -2.125, 12.468], [-7.37, 0.002, 12.468], [-1.232, -6.377, 12.468], [-2.46, -4.251, 12.468], [-3.687, -2.125, 12.468], [-4.915, 0.002, 12.468], [1.223, -6.377, 12.468], [-0.005, -4.251, 12.468], [-1.232, -2.125, 12.468], [-2.46, 0.002, 12.468], [-0.005, 0.002, 12.468], [-2.46, -5.668, 12.468], [-3.687, -3.542, 12.468], [-4.915, -1.416, 12.468], [-6.142, 0.71, 12.468], [-0.005, -5.668, 12.468], [-1.232, -3.542, 12.468], [-2.46, -1.416, 12.469], [-3.687, 0.71, 12.468], [-6.142, -3.542, 12.468], [-7.37, -1.416, 12.468], [-0.005, -1.416, 12.468], [1.223, -7.794, 12.468], [-4.915, -5.668, 12.468], [-3.687, -6.375, 15.857], [-4.915, -4.249, 15.856], [-6.142, -2.123, 15.856], [-7.369, 0.003, 15.856], [-1.232, -6.375, 15.857], [-2.459, -4.249, 15.856], [-3.687, -2.123, 15.856], [-4.915, 0.003, 15.857], [1.223, -6.375, 15.856], [-0.004, -4.249, 15.856], [-1.231, -2.123, 15.855], [-2.46, 0.004, 15.857], [-6.142, -6.375, 15.856], [-3.687, -4.958, 15.858], [-4.914, -2.832, 15.856], [-6.142, -0.705, 15.857], [-7.369, 1.421, 15.858], [-1.232, -4.958, 15.857], [-2.459, -2.832, 15.856], [-3.687, -0.705, 15.857], [-2.46, -7.084, 15.858], [1.223, -4.958, 15.855], [-0.004, -2.831, 15.855], [-1.231, -0.705, 15.856], [-0.004, -7.084, 15.857], [-6.142, -4.957, 15.857], [-10.822, 0.541, 19.199], [-8.894, -2.19, 19.333], [-10.301, -5.23, 19.299], [-5.565, -1.892, 19.287], [-12.225, -2.497, 19.316], [-5.037, -7.657, 19.305], [-6.97, -4.921, 19.287], [-6.837, -6.852, 22.102], [-7.344, -1.072, 22.128], [-8.758, -4.115, 22.128], [-12.605, 1.348, 22.106], [-10.686, -1.363, 22.116], [-12.087, -4.416, 22.125], [-5.431, -3.812, 22.122], [-10.859, 0.542, 24.804], [-8.93, -2.191, 24.804], [-10.333, -5.229, 24.804], [-5.598, -1.888, 24.804], [-12.262, -2.495, 24.804], [-5.072, -7.659, 24.804], [-7.001, -4.925, 24.804], [-6.826, -6.849, 27.562], [-7.352, -1.078, 27.562], [-8.755, -4.115, 27.562], [-12.613, 1.352, 27.562], [-10.684, -1.381, 27.562], [-12.086, -4.419, 27.562], [-5.423, -3.811, 27.562]]}, "notes_on_the_results": {"warnings": ["The film lies on a thinner slab than the surface energy is for, and wasn't tried on a thicker one.", "PET-MAD has no long-range dispersion, and widens the gaps between this crystal's layers. The lowest is held 6% too wide. DFT may have stopped before the upper ones closed, so a rise of the whole top layer isn't the film's doing, and the work to part may be a little low.", "The film lies far from the ceramic, and its relaxation tested each atom's force but not the net pull on the film. So it may lie a little high, which would make the work to part a little low."]}, "run_times": ["search of a film's placings with PET-MAD (132 atoms): 115 s on 16 vCPUs (Intel Xeon).", "r²SCAN+rVV10 relaxation of a slab, 5 runs (28 to 132 atoms): 42 to 576 s each on 16 vCPUs (AMD EPYC, Intel Xeon)."]}